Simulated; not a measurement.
{"subject": "A step of wet etching: the Ta–N bond of TaO(OH)₂–NHTaO(OH)₂, attacked in water by H₃O⁺ (hydrolysis), with 3 further water molecules", "context": "The cluster is a free molecule that stands for one site of the oxidised surface of a nitride of Ta, with no lattice to hold it. A metal starts with at most four neighbours here, fewer than it has in many solids, and so may react far more easily than its film. Its levels include its uptake of water, which is taken to be fast, so they aren't like for like with a nonmetal's. It can take up only the case's own few waters, which it shares with any second metal, so it may still have too few. The etchant is met in acid baths. Clusters and etchants are crossed systematically, so this needn't be a workable etch, and one step's rate isn't a film's etch rate.", "cluster_smiles": "[O]=[Ta]([OH])([OH])[NH:2][Ta:1](=[O])([OH])[OH]", "etchant_smiles": "[OH3+:3]", "numbered_atoms": "1 is the centre, 2 leaves it, and 3 or an atom like it attacks. Protons on N, O, S and halogens are free to move, so the names are of the starting forms.", "total_charge": 1, "method": {"search": "A learned potential (OrbMol-v2), with a correction for the solvent that we fitted to DFT, searched at random for the complexes, intermediates and saddles, with protons passing directly or by way of the other molecules. It kept only paths on which the named etchant breaks the named bond, though a water may bind the centre too, and which leave the cluster's other bonds whole. So an attack by another of the molecules, on another bond or on a capping group may be faster. It also left out structures with a further bridge to a metal, which can be much lower. Most of that search ran on a quicker network that we taught to copy the potential, which then refined the lowest. A second search tried more of the waters on each metal, and other ways of sharing them and their protons, at the minima and saddles of the likelier paths, and a third did so again at those that then seemed to decide the barrier. DFT converged those that seemed clearly lower, and ωB97M-V chose among them. B3LYP-D4 binds each of a metal's ligands about 10 kJ/mol more weakly than ωB97M-V. That, and its liking for H₃O⁺, were then allowed for in choosing those forms, the paths and the side wells. All structures are closed shells, so no path by way of radicals, or of the solid's own electrons and holes, was searched.", "structures_and_vibrations": "B3LYP-D4 in PySCF, in a C-PCM continuum of water with SMD's radii (but at least 2 Å for metals), then converged the lowest candidates, followed each saddle downhill to both its ends by relaxations in short steps, and gave the vibrations, by differences of its forces. Its basis is def2-SVP on H to F, and def2-TZVP on heavier atoms without the main groups' f functions, with diffuse functions on N, chalcogens and halogens. Every structure, vibration and energy here is from DFT or beyond. ", "energies": "Final energies are single points by PySCF, in the def2-TZVPD basis with density fitting, in SMD's continuum of water at 25 °C, with SMD18's radii for Br and I and at least 2 Å for each metal. Elements past Kr have def2's scalar-relativistic core potentials, and there is no other relativity, no spin–orbit coupling and no counterpoise correction. The second continuum is C-PCM, with 1.2 times the van der Waals radii (1.32 Å for H, and at least 2.4 Å for metals) and no surface tensions. The values in a vacuum are on the same structures. There most ions with two or more negative charges don't bind their last electrons, which only the basis holds in. CCSD(T) is a composite estimate of its basis limit in a vacuum, with ωB97M-V's solvation energy added: Hartree–Fock in quadruple zeta, MP2's correlation extrapolated from triple and quadruple zeta (both by PySCF), and Psi4's DLPNO-CCSD(T) less its local MP2 in triple zeta, with its normal cut-offs, but for a tight one on pairs and looser ones on triples. The bases are jun-cc-pV(n+d)Z for H, B to F and Al to Cl, cc-pwCVnZ for the d block, and aug-cc-pwCVnZ less its highest diffuse shell for the heavier p block, with core potentials from Cu on. The d block's outer cores and the heavier p block's d shells are correlated, and other cores are frozen. On 14 small reactions of ours, the local approximation was 0.014 eV (0.6% of their mean size) from canonical CCSD(T) on average, and at most 0.04 eV (3%), and bound every complex a little too weakly.", "charges_and_bond_orders": "Charges, Wiberg's bond orders (both in intrinsic atomic orbitals) and frontier levels are ωB97M-V's in SMD. Atoms are numbered by their lines in that point's own structure, and angles are in degrees.", "free_energies": "A free energy adds to each method's energy the zero-point and thermal terms of a rigid rotor and harmonic oscillator, with Grimme's free-rotor entropy for soft modes, at 1 mol/L. Each state is the lowest arrangement that was found for it, with no symmetry number or entropy of conformers, so values are for one bond. Changes of conformer and of hydrogen bonds, the moves of protons away from an intermediate's centre or within the reactants' and products' complexes, and a metal's uptake of water are all taken to be fast.", "barriers_and_rates": "The barrier is the largest rise in free energy along the path, from the separate reactants, their complex, or any intermediate that is reached before that rise's top. B3LYP-D4, with estimated thermal terms, judges which minima off the path are so reached. But where such a minimum seemed deep enough to raise the barrier, and its way in lay within about 30 kJ/mol of that top, ωB97M-V at 25 °C settles it for all methods. Every method's barrier is along the path that is lowest by ωB97M-V, which needn't be its own lowest. Rates are Eyring's, with no tunnelling or recrossing. The continuum is that of pure water at 25 °C at every temperature, which is a rough stand-in for a hot or concentrated bath, and its own entropy is counted in the energy. Bringing molecules together costs a gas's entropy here, so a barrier from the separate reactants probably grows too fast with temperature, by roughly 15 kJ/mol in 100 K, and these rates give no reliable activation energy."}, "known_errors": "These calculations missed their check against measurements, in every method. On 31 measured rates of molecules in water, ωB97M-V's barriers are 13 kJ/mol (17%) off on average, which is over a hundredfold in rate. It orders 49 of 53 clearly different pairs of molecules' rates rightly, but its differences are about as far off as the measured ones are large. Against 19 etch rates of Si, Ge and their compounds, each taken as one site's barrier, it's 27 kJ/mol (30%) off, and orders only 16 of 21 clear pairs rightly, so it doesn't predict selectivities. Its 22 activation energies are 30 kJ/mol (51%) too low on average. No molecule tested an oxidation, fluoride's attack on Si, or any bond of Si or Ge but Si–O, and nothing tested HfO₂, ZrO₂, a low-k film or any III–V compound but AlN. For metals, ωB97M-V's barriers are 15 kJ/mol (29%) too low on average for eight exchanges on dissolved Al and Ga. Against nine etch rates of metals' oxides they are 44 (54%) too low, and order only 8 of 14 clear pairs rightly. Water's own path also runs in such a bath, so a barrier above water's doesn't mean that this etchant slows the step. In our own tests, three new searches in place of the one, with an earlier and less thorough way of following them up, moved 102 barriers by 4 kJ/mol (6%) on average, 13 of them by over 10, and by at most 26. Converging and vibrating the structures again in a triple-zeta basis on every atom moved 21 smaller cases' barriers by 1.2 kJ/mol (1.4%) on average, and by at most 4. The forces leave out the grid's response. Adding it, on a finer grid, moved 34 structures' free energies by 0.3 kJ/mol on average (0.4% of a typical barrier), and by at most 3.", "separate_reactants": {"about": "The zero of every level is the cluster alone at 1 mol/L, and the etchant together with its waters at 1 mol/L, each in the continuum. Its metal has taken up no more water there, so the other levels include any that it then binds.", "cluster": {"centre": "Ta6", "centre's_charge": 1.95, "centre's_neighbours": [{"atoms": "Ta6–N5", "group": "NH(Ta), which leaves", "length_ang": 2.019, "bond_order": 0.9, "charge": -1.04, "hydrogen_bonds_accepted": 0}, {"atoms": "Ta6–O7", "group": "O", "length_ang": 1.756, "bond_order": 1.75, "charge": -0.79, "hydrogen_bonds_accepted": 0, "angle_from_the_leaving_atom": 105}, {"atoms": "Ta6–O8", "group": "OH", "length_ang": 1.929, "bond_order": 0.9, "charge": -0.82, "hydrogen_bonds_accepted": 0, "angle_from_the_leaving_atom": 110}, {"atoms": "Ta6–O9", "group": "OH", "length_ang": 1.929, "bond_order": 0.9, "charge": -0.82, "hydrogen_bonds_accepted": 0, "angle_from_the_leaving_atom": 110}], "highest_filled_eV": -10.154, "lowest_empty_eV": 0.555, "imaginary_modes_counted_as_real_per_cm": ["8i"]}, "etchant_with_its_waters": {"molecules": "H₃O⁺ + 3 H₂O", "highest_filled_eV": -12.24, "imaginary_modes_counted_as_real_per_cm": ["30i"]}}, "mechanism": "hydrolysis, in which the metal's uptake of water isn't counted as a step of its own", "lowest_path_found": [{"point": "the reactants' complex", "molecules": "Ta₂H₁₄NO₁₀⁺", "free_energy_at_25_C_kJ_per_mol": {"ωB97M-V": -132.2, "PBE0-D3(BJ)": -102.0, "r²SCAN-D4": -123.7, "LC-ωPBE-D3(BJ)": -140.4, "ωB97M-V in C-PCM": -175.7}, "energy_without_thermal_terms_by_ωB97M-V_kJ_per_mol": -205.9, "centre": "Ta6", "centre's_charge": 2.0, "centre's_neighbours": [{"atoms": "Ta6–N5", "group": "NH₂(Ta), which leaves", "length_ang": 2.236, "bond_order": 0.48, "charge": -0.96, "hydrogen_bonds_accepted": 0}, {"atoms": "Ta6–O7", "group": "OH", "length_ang": 2.01, "bond_order": 0.69, "charge": -0.82, "hydrogen_bonds_accepted": 1, "angle_from_the_leaving_atom": 78}, {"atoms": "Ta6–O8", "group": "OH", "length_ang": 1.921, "bond_order": 0.96, "charge": -0.77, "hydrogen_bonds_accepted": 0, "angle_from_the_leaving_atom": 162}, {"atoms": "Ta6–O9", "group": "OH", "length_ang": 1.915, "bond_order": 0.97, "charge": -0.77, "hydrogen_bonds_accepted": 0, "angle_from_the_leaving_atom": 85}, {"atoms": "Ta6–O10", "group": "OH", "length_ang": 1.912, "bond_order": 0.98, "charge": -0.77, "hydrogen_bonds_accepted": 0, "angle_from_the_leaving_atom": 97}, {"atoms": "Ta6–O13", "group": "OH₂", "length_ang": 2.245, "bond_order": 0.33, "charge": -0.72, "hydrogen_bonds_accepted": 0, "angle_from_the_leaving_atom": 82}]}, {"point": "saddle 1", "what": "Between the two ends of its descents, Ta6–N5 breaks.", "unstable_mode_per_cm": "69i", "that_mode_mostly_changes": ["N5–Ta6"], "free_energy_at_25_C_kJ_per_mol": {"ωB97M-V": -83.4, "PBE0-D3(BJ)": -56.9, "r²SCAN-D4": -81.3, "LC-ωPBE-D3(BJ)": -85.1, "ωB97M-V in C-PCM": -111.1}, "energy_without_thermal_terms_by_ωB97M-V_kJ_per_mol": -161.1, "centre": "Ta6", "centre's_charge": 2.04, "centre's_neighbours": [{"atoms": "Ta6–N5", "group": "NH₂(Ta), which leaves", "length_ang": 3.171, "bond_order": 0.07, "charge": -0.88, "hydrogen_bonds_accepted": 0}, {"atoms": "Ta6–O7", "group": "OH", "length_ang": 1.907, "bond_order": 0.99, "charge": -0.77, "hydrogen_bonds_accepted": 0, "angle_from_the_leaving_atom": 172}, {"atoms": "Ta6–O8", "group": "OH", "length_ang": 1.992, "bond_order": 0.74, "charge": -0.83, "hydrogen_bonds_accepted": 1, "angle_from_the_leaving_atom": 72}, {"atoms": "Ta6–O9", "group": "OH", "length_ang": 1.918, "bond_order": 0.94, "charge": -0.78, "hydrogen_bonds_accepted": 0, "angle_from_the_leaving_atom": 72}, {"atoms": "Ta6–O10", "group": "OH", "length_ang": 1.919, "bond_order": 0.95, "charge": -0.79, "hydrogen_bonds_accepted": 0, "angle_from_the_leaving_atom": 75}, {"atoms": "Ta6–O13", "group": "OH", "length_ang": 2.012, "bond_order": 0.69, "charge": -0.81, "hydrogen_bonds_accepted": 1, "angle_from_the_leaving_atom": 94}], "other_imaginary_modes_counted_as_real_per_cm": ["50i"]}, {"point": "the products' complex", "molecules": "TaH₈O₆⁺ + TaH₆NO₄", "free_energy_at_25_C_kJ_per_mol": {"ωB97M-V": -175.0, "PBE0-D3(BJ)": -155.8, "r²SCAN-D4": -175.2, "LC-ωPBE-D3(BJ)": -181.5, "ωB97M-V in C-PCM": -209.9}, "energy_without_thermal_terms_by_ωB97M-V_kJ_per_mol": -254.1, "centre": "Ta6", "centre's_charge": 1.98, "centre's_neighbours": [{"atoms": "Ta6–N5", "group": "NH₃(Ta), which leaves", "length_ang": 6.462, "bond_order": 0, "charge": -0.79, "hydrogen_bonds_accepted": 0}, {"atoms": "Ta6–O7", "group": "OH", "length_ang": 1.883, "bond_order": 1.06, "charge": -0.76, "hydrogen_bonds_accepted": 0}, {"atoms": "Ta6–O8", "group": "OH₂", "length_ang": 2.233, "bond_order": 0.34, "charge": -0.71, "hydrogen_bonds_accepted": 0}, {"atoms": "Ta6–O9", "group": "OH₂", "length_ang": 2.235, "bond_order": 0.34, "charge": -0.71, "hydrogen_bonds_accepted": 0}, {"atoms": "Ta6–O10", "group": "OH", "length_ang": 1.933, "bond_order": 0.9, "charge": -0.8, "hydrogen_bonds_accepted": 0}, {"atoms": "Ta6–O11", "group": "OH", "length_ang": 1.929, "bond_order": 0.92, "charge": -0.8, "hydrogen_bonds_accepted": 0}, {"atoms": "Ta6–O12", "group": "OH", "length_ang": 1.929, "bond_order": 0.92, "charge": -0.8, "hydrogen_bonds_accepted": 0}]}], "barrier": {"at_25_C_kJ_per_mol": {"ωB97M-V": 48.8, "PBE0-D3(BJ)": 45.1, "r²SCAN-D4": 42.4, "LC-ωPBE-D3(BJ)": 55.3, "ωB97M-V in C-PCM": 64.7}, "range_over_the_methods_kJ_per_mol": 22.3, "that_range_as_percent_of_ωB97M-V's_barrier": 46, "by_ωB97M-V_it_runs": "from the reactants' complex to saddle 1", "its_parts_by_ωB97M-V_kJ_per_mol": {"energy_in_a_vacuum": 66.6, "the_continuum": -21.8, "zero_point_energy": 2.0, "thermal_enthalpy": -2.2, "minus_T_times_entropy": 4.2}, "the_same_rise_by_the_structures'_B3LYP-D4_kJ_per_mol": 45.8}, "rates": [{"celsius": 25, "barrier_by_ωB97M-V_kJ_per_mol": 48.8, "log10_of_the_rate_per_second_with_1_mol_per_L_of_etchant": {"ωB97M-V": 4.2, "PBE0-D3(BJ)": 4.9, "r²SCAN-D4": 5.4, "LC-ωPBE-D3(BJ)": 3.1, "ωB97M-V in C-PCM": 1.5}}, {"celsius": 80, "barrier_by_ωB97M-V_kJ_per_mol": 49.7, "log10_of_the_rate_per_second_with_1_mol_per_L_of_etchant": {"ωB97M-V": 5.5, "PBE0-D3(BJ)": 6.1, "r²SCAN-D4": 6.5, "LC-ωPBE-D3(BJ)": 4.6, "ωB97M-V in C-PCM": 3.2}}, {"celsius": 160, "barrier_by_ωB97M-V_kJ_per_mol": 51.2, "log10_of_the_rate_per_second_with_1_mol_per_L_of_etchant": {"ωB97M-V": 6.8, "PBE0-D3(BJ)": 7.2, "r²SCAN-D4": 7.5, "LC-ωPBE-D3(BJ)": 6.0, "ωB97M-V in C-PCM": 4.9}}], "net_reaction": {"about": "That bond's reaction with the neutral reagent, between separate molecules in the continuum with no explicit water, each at 1 mol/L but for water, which is pure. Against eight measured equilibria, ωB97M-V's net reactions are 28 kJ/mol (109%) too favourable for the four in which HF replaces a borate's OH, and 6 (47%) off on average for the rest.", "smiles": "O + [O]=[Ta]([OH])([OH])[NH][Ta](=[O])([OH])[OH] >> [NH2][Ta](=[O])([OH])[OH] + [O]=[Ta]([OH])([OH])[OH]", "free_energy_at_25_C_kJ_per_mol": {"ωB97M-V": -48.8, "PBE0-D3(BJ)": -45.0, "r²SCAN-D4": -49.1, "LC-ωPBE-D3(BJ)": -49.5, "CCSD(T)": -41.9, "ωB97M-V in C-PCM": -50.9}, "energy_without_thermal_terms_by_ωB97M-V_kJ_per_mol": -28.2}, "starts_in_the_search": 11742, "series": ["MO(OH)₂–NHMO(OH)₂, in which what changes is the element M", "TaO(OH)₂–NHTaO(OH)₂ with each etchant"], "structures_ang": {"the separate cluster": ["O 1.448 -1.079 -2.802", "Ta 0.127 -0.381 -1.878", "O -1.469 -1.450 -2.061", "O -0.241 1.424 -2.452", "N 0.719 -0.368 0.050", "Ta -0.038 0.330 1.787", "O -1.573 1.060 1.346", "O -0.296 -1.123 3.030", "O 1.159 1.637 2.548", "H -1.533 -2.271 -2.574", "H 0.242 1.897 -3.149", "H 1.640 -0.805 0.201", "H -1.157 -1.457 3.326", "H 0.972 2.585 2.629"], "the reactants' complex": ["O 1.429 0.683 -1.510", "Ta 1.383 1.559 0.296", "O 3.222 1.262 0.716", "O 1.533 3.321 -0.458", "N 0.695 -0.521 0.745", "Ta -0.954 -1.887 0.102", "O -1.961 -0.253 0.701", "O -2.482 -2.591 -0.826", "O 0.447 -2.988 -0.598", "O -1.126 -2.849 1.746", "O 0.799 1.967 2.076", "O -0.798 1.881 -0.130", "O -0.676 -0.774 -1.828", "H 3.655 1.350 1.579", "H 0.905 3.858 -0.962", "H -2.924 -0.292 0.593", "H -2.935 -2.303 -1.631", "H 1.298 -2.924 -1.053", "H 0.050 1.772 2.655", "H -1.731 -2.634 2.473", "H 1.546 -1.068 0.573", "H 1.666 1.263 -2.250", "H -0.999 1.986 -1.074", "H -1.359 1.099 0.193", "H 0.589 -0.530 1.766", "H 0.149 -0.187 -1.821", "H -1.420 -0.201 -2.071"], "saddle 1": ["O 2.195 -1.235 -1.359", "Ta 1.324 0.484 -1.155", "O -0.412 -0.681 -1.791", "O 2.860 1.613 -1.426", "N 1.413 0.211 0.822", "Ta -1.473 -0.673 1.794", "O -3.083 -1.298 2.602", "O -1.503 1.297 1.499", "O -0.509 -2.243 1.258", "O -0.492 -0.330 3.407", "O 1.124 0.855 -3.398", "O -0.028 1.792 -0.757", "O -2.283 -0.594 -0.046", "H -0.258 -1.603 -2.050", "H 3.307 1.835 -2.256", "H -3.210 -1.263 3.564", "H -1.140 1.846 2.210", "H 0.252 -2.289 0.659", "H 1.483 1.659 -3.810", "H -0.193 0.431 3.923", "H 1.996 -0.501 1.261", "H 0.272 0.670 -3.828", "H 1.900 -2.139 -1.179", "H -0.690 1.713 -0.027", "H 1.166 0.931 1.499", "H -1.201 -0.669 -1.141", "H -2.818 0.180 -0.279"], "the products' complex": ["O 0.463 0.243 -1.805", "Ta -0.353 1.895 -1.085", "O -2.095 0.985 -0.830", "O 0.177 2.014 0.600", "N 1.504 2.777 -2.086", "Ta -0.380 -2.140 1.659", "O -1.676 -1.115 0.755", "O 0.475 -0.128 2.113", "O 0.742 -1.859 -0.253", "O 1.356 -2.721 2.280", "O -0.923 -3.892 1.063", "O -1.192 -2.166 3.408", "O -1.096 3.620 -1.572", "H -2.650 0.763 -1.595", "H -1.192 3.950 -2.478", "H 2.258 -2.398 2.143", "H 1.372 -0.087 2.480", "H -1.862 -0.344 0.156", "H -1.719 -4.045 0.531", "H 1.688 -2.075 -0.251", "H 1.672 3.747 -1.800", "H 1.416 2.788 -3.108", "H 0.751 0.105 -2.719", "H -2.065 -1.785 3.592", "H 2.354 2.246 -1.873", "H 0.621 -1.058 -0.850", "H 0.354 0.679 1.527"]}, "run_times": ["search by a learned potential (OrbMol-v2) plus a model of solvation (27 atoms): 583 s on 32 vCPUs (AMD EPYC).", "convergence of saddles, with the descents to their ends, by B3LYP-D4 in C-PCM water, in PySCF, 2 runs (27 atoms): 760 to 1,152 s each on 16 vCPUs (AMD EPYC).", "relaxation of the lowest candidates by B3LYP-D4 in C-PCM water, in PySCF, 4 runs (27 atoms): 328 to 748 s each on 16 vCPUs (AMD EPYC, Intel Xeon).", "search by a learned potential (OrbMol-v2) plus a model of solvation, 7 runs (9 to 27 atoms): 14 to 864 s each on 16 vCPUs (AMD EPYC, Intel Xeon).", "vibrations by B3LYP-D4 in C-PCM water, in PySCF, 3 runs (27 atoms): 745 to 897 s each on 32 vCPUs (AMD EPYC).", "def2-TZVPD single points in PySCF, in four functionals in SMD water, and in ωB97M-V also in C-PCM and a vacuum, 5 runs (27 atoms): 713 to 1,124 s each on 8 vCPUs (AMD EPYC, Intel Xeon).", "relaxation of the lowest candidates by B3LYP-D4 in C-PCM water, in PySCF (14 atoms): 260 s on 8 vCPUs (AMD EPYC).", "vibrations by B3LYP-D4 in C-PCM water, in PySCF (14 atoms): 252 s on 16 vCPUs (AMD EPYC).", "relaxation of the lowest candidates by B3LYP-D4 in C-PCM water, in PySCF, 5 runs (3 to 13 atoms): 17 to 118 s each on 4 vCPUs (AMD EPYC).", "vibrations by B3LYP-D4 in C-PCM water, in PySCF, 5 runs (3 to 13 atoms): 7 to 163 s each on 4 vCPUs (AMD EPYC, Intel Xeon).", "search by a learned potential (OrbMol-v2) plus a model of solvation, 3 runs (3 to 9 atoms): 10 to 246 s each on 4 vCPUs (AMD EPYC).", "def2-TZVPD single points in PySCF, in four functionals in SMD water, and in ωB97M-V also in C-PCM and a vacuum, 6 runs (3 to 14 atoms): 18 to 483 s each on 4 vCPUs (AMD EPYC)."]}